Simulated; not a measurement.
{"formula": "LaCo2Ga5", "space_group": "Immm", "property": "magnetic ground state among collinear orders", "method": {"name": "r²SCAN", "program": "dft", "known_error": "On metals of V to Ni other than oxides and halides in our tests, it told rightly whether a magnet has a net moment or is an antiferromagnet in 82 of 96, made strong magnets' net moments 14% too large on average, and gave moments to 13 of 22 that have no magnetic order. Its competing phases and elements may have used any of our builds. Put on one zero, their energies agreed within 0.13 meV per atom in nine of ten, but about one magnetic run in fifty ended in another state."}, "notes": ["The moments are spins alone, and a site's is that within a sphere whose radius is about 0.4 of its atom's shortest bond.", "r²SCAN puts the magnetic metals Cr, Fe and Co too low in energy beside many of their compounds, so one that has been made can seem unstable, most of all where that element is among its competing phases.", "Plain r²SCAN's moments in the antiferromagnetic metals that we tested were about right where the measured ones are large, but 1 to 2 μB too high where those are about 2 μB or less. Plain r²SCAN also gives moments, small or large, to many metals that have no magnetic order."], "caution": "Some of these results are doubtful; see the notes after them.", "values": {"magnetic_order": "antiferromagnetic", "kind_of_order_is_decided_in_this_method": false, "net_moment_μB_per_formula_unit": 0.0, "site_moments_μB": {"Co": [0.32, -0.32]}, "list_of_orders": [{"order": "the ground state's order (spins opposed in half of the Co–Co pairs at 3.98 Å and all at 4.01 Å)", "energy_meV_per_magnetic_atom": -0.7}, {"order": "no moments", "energy_meV_per_magnetic_atom": 0}]}, "structure": {"cell": {"a": 4.007, "b": 6.835, "c": 9.815}, "sites": [["La", "2a", 0, 0, 0], ["Co", "4j", 0.5, 0, 0.2702], ["Ga", "2d", 0.5, 0, 0.5], ["Ga", "8l", 0, 0.1927, 0.3382]], "relaxed_in": "r²SCAN", "starting_structure": "a calculated one, made by putting other elements into a structure from the Materials Project or the Crystallography Open Database and relaxing it with the learned potential PET-OMat"}, "ground_state": {"method": "r²SCAN", "program": "dft", "energy_above_hull_meV_per_atom": 25}, "notes_on_the_results": {"notes": ["By their coarse meshes of k-points, the list's energies can be several meV off.", "The magnetic order is undecided, since the lowest states are too close to rank with confidence. The values are for one of them. Spins are opposed in half of the Co–Co pairs at 3.98 Å and in all at 4.01 Å. The spins form alternating (110) layers, 3.5 Å apart. Only some starts reach its moments, and DFT often gives such a metal moments that the real one lacks, so this one's may not be real.", "This is the lowest state found from 12 collinear starts. The list's distances and energies, per Co, are from rougher runs with fewer k-points, on the structure relaxed from parallel spins. With the full k-points, and relaxed only where that promised a gain, this state lies 0.5 meV per Co below the state without moments. Relaxing this order promised next to no gain, so its structure is the one to which the parallel start relaxed."]}}